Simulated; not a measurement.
{"formula": "Ce6Si4S17", "space_group": "P-1", "property": "a calculation that gave no result", "of": "relaxed structure and ground state", "method": {"name": "rev-vdW-DF2", "program": "VASP 6.6.1", "in_general": "The crystal is relaxed with density functional theory in VASP, a plane-wave PAW code, using rev-vdW-DF2, a nonlocal van der Waals functional, with spin. DFT starts from a learned potential's guess (PET-MAD or PET-OMat) where that lies near the starting structure, and from the starting structure too where the guess goes far. A few collinear magnetic orders are tried wherever a moment survives, and the relaxation keeps the starting symmetry unless such an order lowers it. All this is at 0 K, for perfectly ordered crystals, without zero-point energy, spin–orbit coupling or a Hubbard U. VASP gives the energies, forces and stresses, and our own optimiser moves the atoms and the cell, with the stress corrected for the finite cutoff."}, "notes": ["Its times may leave out other runs that it had begun."], "structure": {"relaxed_in": null, "starting_structure": "a measured one from the Crystallography Open Database", "before_relaxation": {"space_group": "P-1", "cell": {"a": 8.958, "b": 10.002, "c": 14.265, "alpha": 82.19, "beta": 86.89, "gamma": 89.51}, "sites": [["Ce", "2i", 0.0225, 0.2687, 0.4591], ["Ce", "2i", 0.0816, 0.5789, 0.1666], ["Ce", "2i", 0.1061, 0.8846, 0.8183], ["Ce", "2i", 0.3303, 0.9135, 0.3421], ["Ce", "2i", 0.372, 0.569, 0.6733], ["Ce", "2i", 0.4467, 0.2395, 0.0006], ["Si", "2i", 0.2311, 0.9382, 0.0987], ["Si", "2i", 0.25, 0, 0.5846], ["Si", "2i", 0.2513, 0.559, 0.9227], ["Si", "2i", 0.2735, 0.5567, 0.3949], ["S", "2i", 0.0097, 0.8719, 0.1133], ["S", "2i", 0.0137, 0.9964, 0.6229], ["S", "2i", 0.0422, 0.6473, 0.9524], ["S", "2i", 0.0718, 0.6453, 0.721], ["S", "2i", 0.1059, 0.7, 0.346], ["S", "2i", 0.1841, 0.4821, 0.5327], ["S", "2i", 0.2477, 0.1134, 0.1681], ["S", "2i", 0.2585, 0.3851, 0.8502], ["S", "2i", 0.2946, 0.8095, 0.5402], ["S", "2i", 0.2972, 0.4107, 0.3047], ["S", "2i", 0.3117, 0.1351, 0.4627], ["S", "2i", 0.3215, 0.9808, 0.9572], ["S", "2i", 0.3407, 0.5015, 0.0567], ["S", "2i", 0.3555, 0.0297, 0.7074], ["S", "2i", 0.3674, 0.7844, 0.1666], ["S", "2i", 0.3855, 0.7114, 0.8395], ["S", "2i", 0.4818, 0.652, 0.3981]]}}, "notes_on_the_results": {"notes": ["The electrons did not reach self-consistency."]}, "run_times": {"this_calculation": ["The learned potential PET-MAD, first guess at the structure, which DFT may not use (54 atoms): 14 s on 4 vCPUs (Intel Xeon).", "VASP, rev-vdW-DF2 single point, with its SCF unconverged, 2 runs (54 atoms, 4 k-points, spin-polarised, light settings): 2.3 to 2.6 h each on 32 vCPUs (AMD EPYC).", "VASP, check of an input that wasn't run, unfinished: 2 s on 32 vCPUs (AMD EPYC).", "Together these used 159 vCPU-hours."]}}